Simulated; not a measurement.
{"formula": "SrPdAuGa2", "space_group": "P4/nmm", "property": "Bader charges", "method": {"name": "r²SCAN, with Bader's analysis of the density", "program": "our DFT code", "known_error": "In our tests on over 100 crystals, our DFT code's and VASP's mean charges of an element differed by 0.01 e in the median, and by about 0.3 e at most, in perchlorates, where our DFT code's match a calculation with all the electrons."}, "notes": ["A Bader charge is not an oxidation state: in a salt it's usually smaller, and in an alloy it also counts how the atoms share the space.", "Our own script averages the atoms' charges, and gives any maximum of the density on a bond between two like atoms of a non-metal or metalloid to those atoms.", "Electrons between the atoms, as in an electride, count as an atom's unless the density has a maximum there.", "The values leave out spin–orbit coupling."], "values": {"mean_charges_e": {"Sr": 1.44, "Pd": -0.77, "Au": -1.26, "Ga": 0.29}, "mean_basin_volumes_Å3": {"Sr": 18.7, "Pd": 22.4, "Au": 28.5, "Ga": 16.9}}, "structure": {"origin_choice": 2, "cell": {"a": 4.474, "c": 10.331}, "sites": [["Sr", "2c", 0.25, 0.25, 0.2451], ["Pd", "2a", 0.75, 0.25, 0], ["Au", "2c", 0.25, 0.25, 0.6361], ["Ga", "2b", 0.75, 0.25, 0.5], ["Ga", "2c", 0.25, 0.25, 0.8883]], "relaxed_in": "r²SCAN", "starting_structure": "a calculated one from the Open Quantum Materials Database"}, "ground_state": {"method": "r²SCAN", "program": "our DFT code", "energy_above_hull_meV_per_atom": 0, "magnetic_order": "none"}, "run_times": {"this_property": ["Our DFT code, r²SCAN single point with Bader charges (10 atoms, 432 k-points): 31 s on 4 vCPUs (AMD EPYC)."]}}